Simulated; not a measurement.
{"material": "amorphous Si₃N₄", "defect": "Br in place of N", "method": "These results are calculated by density functional theory, in the hybrid HSE06 unless a key names another functional. The film is modelled by 6 periodic cells, with no surface, which were chosen from 32 for a low energy, a wide gap and few dangling bonds. First learned NEP potentials quenched them from the melt at about 20 K/ps and a chosen density, with springs against gas molecules, and the learned PET-MAD-S 1.6 annealed those. r²SCAN then aged each by keeping whichever of over 100 local disturbances lowered it, and r²SCAN+rVV10 relaxed it to zero stress. Plain r²SCAN then relaxed its atoms once more. Each site is a random N atom of a cell. The film only relaxes about the defect, and isn't melted or annealed with it, so an impurity that was there during growth may be bonded otherwise. Our plane-wave PAW DFT code relaxed each charge at fixed volume and spin, first in r²SCAN (500 eV) from distorted starts and from the neighbouring charges' structures, and then in HSE06 (450 eV) from the best of those, at Γ. Spin–orbit coupling and zero-point motion are left out. Charged cells have Kumagai and Oba's correction, and vertical levels that of Gake et al., both in our own code, with the film's dielectric constants from perturbation theory in r²SCAN, at Γ in one to three of its cells.", "known_error": "In our tests, mostly on vacancies, H and main-group guests in oxides and nitrides, a site's thermodynamic level in HSE06 moved by 0.05 eV in VASP at the same structures (root mean square), by 0.2 in a cell four times as large, and by 0.2 with 60% more starts, which moved a mean of six sites by 0.1. Most hardly moved, and a few by 1 eV or more. Those starts moved HSE06's vertical levels by 0.4 eV, and formation energies in both HSE06 and r²SCAN by 0.2, apart from two sites in Si₃N₄. Where we compared them, HSE06's gaps of such cells lay from about 1.5 eV under measured ones (SiO₂ and AlN) to about 1 over (Nb₂O₅), so whether a level near an edge is in a real film's gap isn't settled.", "check_against_measurements": "We found no measured level of an identified defect in an amorphous nitride. In HSE06, eleven vertical levels in amorphous oxides were 0.9 eV from measured absorption, photoemission and detrapping energies (root mean square), which misses our bar of 0.6, though an absorption also has the attraction that these leave out. The error in a change was 1.2 eV, against 2.1 for predicting none. HSE06's thermodynamic levels in two silicate glasses failed against redox potentials in melts: under 80% of pairs were in order, and changes were worse than predicting none. A melt compensates each charge and these cells don't, and the errors follow the defect's charge, by about 1 eV for each unit.", "warnings": ["Some of these results are doubtful; see the notes after them."], "definitions": "A level is the Fermi level at which two relaxed charges are equal in energy, whatever barrier lies between them. A vertical level keeps the atoms of its first charge, and has no attraction between electron and hole. Each method's edges are its own highest filled and lowest empty levels of the same cell with nothing added. They can be tail states, and they and the film's own traps can lie on the miscoordinated atoms that a fast quench leaves. U is the level at which a charge gains an electron less that at which it loses one. It is given only at sites where every carrier is on or beside the defect, so its mean needn't be the difference of the mean levels. A carrier counts as spread if under about half of it lies in a sphere of 15 atoms' volume. So small a cell can't hold a shallow, hydrogen-like state. A state with no unpaired electron is spin-restricted. Each method has its own state of each charge, which is the lowest that it found, except that one with a spread carrier has to be 0.7 eV lower to count, and one with a carrier trapped elsewhere 0.5 eV. Charges that weren't tried can be lower, as the film itself can trap further carriers. A bond is any contact within 0.45 Å of the covalent radii's sum that no third atom bridges at over 80°. Formation energies have the Fermi level at the method's own valence edge, and exchange atoms with solid Br₂ and N₂ molecules. They leave out what the glass itself gained, where undoing the defect shows a gain. An atom's spin or share is that in its Voronoi cell.", "charges_tried": ["+2", "+1", "0", "−1"], "site": "5 of 6", "place_angstrom": [4.03, 1.66, 1.36], "bonds_of_the_N_that_was_there_in_r2scan": "Si at 1.73, Si at 1.73, Si at 1.75 Å", "the_host_cells_atoms_by_number_of_bonds_in_r2scan": {"N": {"3": 62, "4": 2}, "Si": {"4": 46, "5": 2}}, "structure_before_relaxing_made_from_the_r2scan_host": {"lattice_angstrom": [[10.525, -0.231, 0.111], [-0.231, 10.888, -0.115], [0.111, -0.115, 10.634]], "positions_angstrom": {"N1": [6.14, 2.13, 5.63], "N2": [4.15, 8.65, 9.41], "N3": [0.0, 9.87, 6.11], "N4": [9.1, 1.1, 1.69], "N5": [2.66, 4.14, 2.03], "N6": [0.7, 3.73, 5.88], "N7": [0.6, 5.98, 2.21], "N8": [2.1, 9.37, 7.78], "N9": [10.3, 8.04, 4.06], "N10": [5.44, 8.87, 4.57], "N11": [0.12, 5.37, 7.87], "N12": [2.52, 6.54, 8.42], "N13": [10.25, 6.74, 10.46], "N14": [2.95, 8.1, 3.12], "N15": [2.86, 10.4, 5.28], "N16": [4.92, 2.4, 8.09], "N17": [0.61, 7.28, 6.35], "N18": [9.26, -0.08, 9.71], "N19": [9.66, 2.34, 9.97], "N20": [4.09, 3.38, 10.2], "N21": [3.01, 10.22, 1.38], "N22": [3.93, 6.18, 0.25], "N23": [1.98, 7.76, 0.43], "N24": [7.97, 9.68, 3.12], "N25": [8.22, 8.2, 5.68], "N26": [0.35, 0.19, 3.72], "N27": [6.12, 10.61, 1.55], "N28": [1.26, 1.12, 6.49], "N29": [5.15, 4.62, 6.05], "N30": [10.47, 2.83, 3.38], "N31": [7.03, 5.16, 3.85], "N32": [1.1, 1.26, 0.99], "N33": [8.49, 5.02, 9.68], "N34": [3.44, 2.35, 5.84], "N35": [2.41, 1.85, 3.49], "N36": [1.78, 5.57, 4.56], "N37": [8.13, 8.81, 0.47], "N38": [6.83, 9.54, 8.66], "N39": [6.42, 5.4, 0.99], "N40": [5.69, 7.95, 1.97], "N41": [5.95, 7.3, 7.39], "N42": [8.55, 3.98, 1.61], "N43": [3.24, 7.78, 5.89], "N44": [8.38, 3.35, 5.62], "N45": [6.32, 7.19, 10.03], "N46": [8.67, 6.76, 2.26], "N47": [4.72, 10.14, 7.23], "N48": [7.15, 2.58, 10.06], "N49": [4.84, 0.74, 3.73], "N50": [7.44, 1.88, 3.26], "N51": [3.21, 0.65, 9.47], "N52": [7.64, 5.71, 6.67], "N53": [7.04, 10.66, 5.75], "N54": [5.97, 4.81, 8.76], "N55": [2.23, 3.36, 8.13], "N56": [9.67, 5.49, 4.77], "N57": [7.55, 1.21, 7.78], "N58": [4.93, 3.42, 3.47], "N59": [4.44, 6.27, 3.86], "N60": [1.66, 4.91, 10.36], "N61": [8.75, 7.65, 8.43], "N62": [0.15, 9.09, 1.59], "N63": [9.34, 1.27, 5.51], "Si64": [6.0, 5.54, 7.22], "Si65": [1.6, 10.38, 6.49], "Si66": [8.34, 9.19, 9.41], "Si67": [9.95, 9.41, 3.14], "Si68": [3.11, 4.68, 0.42], "Si69": [2.07, 8.8, 1.75], "Si70": [3.39, 1.04, 4.69], "Si71": [2.76, 0.76, 0.57], "Si72": [5.68, 3.25, 9.38], "Si73": [6.94, 5.61, 9.91], "Si74": [6.44, 10.62, 7.35], "Si75": [1.4, 4.75, 3.05], "Si76": [4.68, 0.23, 2.08], "Si77": [8.56, 3.54, 10.53], "Si78": [7.62, 5.35, 2.2], "Si79": [7.73, 0.42, 2.46], "Si80": [8.31, 1.43, 9.26], "Si81": [0.03, 0.45, 5.46], "Si82": [3.52, 10.02, 8.53], "Si83": [10.05, 1.04, 0.24], "Si84": [0.92, 6.4, 0.55], "Si85": [4.72, 7.88, 3.34], "Si86": [3.43, 2.38, 8.95], "Si87": [5.4, 6.75, 0.8], "Si88": [5.9, 2.08, 3.99], "Si89": [7.67, 7.37, 7.05], "Si90": [4.92, 2.91, 6.47], "Si91": [7.75, 1.63, 6.09], "Si92": [7.14, 9.31, 4.81], "Si93": [3.21, 7.25, 9.87], "Si94": [9.61, 6.15, 8.97], "Si95": [9.91, 2.84, 5.18], "Si96": [3.59, 2.8, 2.58], "Si97": [9.41, 7.81, 1.01], "Si98": [4.15, 9.3, 5.74], "Si99": [8.1, 4.95, 5.23], "Si100": [0.47, 5.53, 5.91], "Si101": [5.34, 4.91, 4.3], "Si102": [8.87, 2.61, 2.54], "Si103": [2.08, 7.7, 7.17], "Si104": [0.91, 1.52, 2.78], "Si105": [9.96, 6.51, 3.39], "Si106": [2.89, 6.87, 4.43], "Si107": [6.92, 9.07, 1.65], "Si108": [1.61, 4.97, 8.63], "Si109": [10.02, 8.13, 5.72], "Si110": [5.72, 8.21, 8.82], "Si111": [1.89, 2.71, 6.55], "Br112": [4.03, 1.66, 1.36]}}, "gap_in_hse06_ev": 4.1, "gap_in_r2scan_ev": 3.12, "levels": [{"charges": "+2/+1", "above_valence_edge_in_hse06_ev": 1.62, "below_conduction_edge_in_hse06_ev": 2.49, "above_valence_edge_in_r2scan_ev": 0.89, "notes_on_hse06": ["Here a carrier lies mainly on the film's atoms beyond the defect's first neighbours at charge +1, in a trap that the film has anyway or that the defect made."]}, {"charges": "+1/0", "above_valence_edge_in_hse06_ev": 1.58, "below_conduction_edge_in_hse06_ev": 2.52, "above_valence_edge_in_r2scan_ev": 0.69, "notes_on_hse06": ["Here a carrier lies mainly on the film's atoms beyond the defect's first neighbours at charge +1, in a trap that the film has anyway or that the defect made."]}, {"charges": "0/−1", "above_valence_edge_in_hse06_ev": 2.4, "below_conduction_edge_in_hse06_ev": 1.7, "above_valence_edge_in_r2scan_ev": 1.99, "notes_on_hse06": ["Here a carrier lies mainly on the film's atoms beyond the defect's first neighbours at charge −1, in a trap that the film has anyway or that the defect made."]}, {"charges": "+2/0", "above_valence_edge_in_hse06_ev": 1.6, "below_conduction_edge_in_hse06_ev": 2.5, "above_valence_edge_in_r2scan_ev": 0.79}], "states_in_hse06": [{"charge": "+2", "unpaired_electrons": 0, "lowest_of_the_charges_tried_at_fermi_levels": "below 1.60 eV", "formation_energy_in_r2scan_ev": 3.11, "correction_included_in_hse06_ev": 1.14, "bonds_of_the_added_Br": "Si at 2.23, Si at 2.44, Si at 2.51 Å", "unpaired_electrons_tried_in_either_method": [0], "starts": {"HSE06": 2, "r²SCAN": 7}, "largest_force_ev_per_angstrom": 0.016, "relaxed_positions_of_atoms_that_moved_over_0.15_angstrom": {"N27": [6.18, 10.46, 1.66], "Si71": [2.59, 0.55, 0.45], "Si76": [4.79, -0.07, 2.26], "Si96": [3.51, 3.02, 2.84], "Si107": [7.02, 8.94, 1.72], "Br112": [4.67, 1.81, 1.07]}}, {"charge": "+1", "unpaired_electrons": 1, "carriers": "some trapped elsewhere in the film", "formation_energy_in_r2scan_ev": 4.0, "correction_included_in_hse06_ev": 0.42, "bonds_of_the_added_Br": "Si at 2.37, Si at 2.43, Si at 2.46 Å", "atoms_with_most_spin": [{"atom": "Si76", "spin": 0.43, "from_the_added_atom_angstrom": 2.5, "bonds": "N at 1.75, N at 1.79, N at 1.87, Br at 2.46 Å"}, {"atom": "Si85", "spin": 0.11, "from_the_added_atom_angstrom": 5.2, "bonds": "N at 1.70, N at 1.75, N at 1.76, N at 1.81 Å"}], "unpaired_electrons_tried_in_either_method": [1], "starts": {"HSE06": 5, "r²SCAN": 15}, "largest_force_ev_per_angstrom": 0.024, "relaxed_positions_of_atoms_that_moved_over_0.15_angstrom": {"N27": [6.2, 10.47, 1.65], "N40": [5.79, 7.84, 2.03], "Si71": [2.6, 0.56, 0.47], "Si76": [4.76, -0.37, 2.43], "Si96": [3.54, 2.98, 2.8], "Si107": [7.02, 8.96, 1.71], "Br112": [4.63, 1.71, 1.13]}}, {"charge": "0", "unpaired_electrons": 0, "carriers": "on or beside the defect", "lowest_of_the_charges_tried_at_fermi_levels": "above 1.60 eV and below 2.40 eV", "formation_energy_in_r2scan_ev": 4.69, "bonds_of_the_added_Br": "Si at 2.32, Si at 2.41, Si at 2.65 Å", "shortest_new_or_shortened_unbridged_contacts_between_the_films_cations": ["Si76–Si85 at 2.33 Å"], "other_minima": [{"uncorrected_energy_over_this_in_hse06_ev": -0.32, "unpaired_electrons": 0, "carriers": "some trapped elsewhere in the film"}], "unpaired_electrons_tried_in_either_method": [0, 2], "starts": {"HSE06": 3, "r²SCAN": 23}, "largest_force_ev_per_angstrom": 0.024, "relaxed_positions_of_atoms_that_moved_over_0.15_angstrom": {"N14": [2.79, 8.06, 3.12], "N27": [6.19, 10.47, 1.64], "N40": [5.87, 7.78, 2.07], "Si71": [2.61, 0.58, 0.49], "Si76": [4.75, -0.53, 2.53], "Si85": [4.63, 8.19, 3.23], "Si96": [3.55, 2.97, 2.79], "Si107": [7.02, 8.96, 1.71], "Br112": [4.62, 1.73, 1.14]}}, {"charge": "−1", "unpaired_electrons": 1, "carriers": "some trapped elsewhere in the film", "lowest_of_the_charges_tried_at_fermi_levels": "above 2.40 eV", "formation_energy_in_r2scan_ev": 6.69, "correction_included_in_hse06_ev": 0.04, "bonds_of_the_added_Br": "Si at 2.55 Å", "shortest_new_or_shortened_unbridged_contacts_between_the_films_cations": ["Si71–Si96 at 2.56 Å", "Si76–Si85 at 2.66 Å"], "atoms_with_most_spin": [{"atom": "Si76", "spin": 0.43, "from_the_added_atom_angstrom": 3.2, "bonds": "N at 1.72, N at 1.75, N at 1.78, Si at 2.66 Å"}, {"atom": "Si85", "spin": 0.12, "from_the_added_atom_angstrom": 5.2, "bonds": "N at 1.70, N at 1.76, N at 1.76, N at 1.81, Si at 2.66 Å"}], "other_minima": [{"uncorrected_energy_over_this_in_hse06_ev": 0.31, "unpaired_electrons": 1}, {"uncorrected_energy_over_this_in_hse06_ev": 0.37, "unpaired_electrons": 1}], "unpaired_electrons_tried_in_either_method": [1], "starts": {"HSE06": 4, "r²SCAN": 26}, "largest_force_ev_per_angstrom": 0.014, "relaxed_positions_of_atoms_that_moved_over_0.15_angstrom": {"N21": [2.93, 10.33, 1.44], "N27": [6.15, 10.42, 1.86], "N30": [10.32, 2.75, 3.4], "N38": [6.93, 9.37, 8.46], "N40": [5.79, 7.81, 2.01], "N49": [4.66, 0.89, 3.53], "N51": [2.96, 0.76, 9.53], "Si71": [2.71, 0.95, 0.7], "Si75": [1.53, 4.86, 3.06], "Si76": [4.69, -0.44, 2.45], "Si82": [3.6, 10.12, 8.64], "Si96": [3.5, 2.64, 2.45], "Si107": [7.02, 8.95, 1.75], "Br112": [5.52, 0.46, -0.46]}}], "notes_on_the_results": {"warnings": ["In Si₃N₄, in both HSE06 and r²SCAN, a longer search lowered a few sites of defects in place of N by 2 eV or more, as the network rebonded about them, so these formation energies are the least settled."]}}